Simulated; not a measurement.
{"property": "charge levels of a point defect", "host": "tetragonal SrTiO₃", "formula": "SrTiO3", "space_group": "I4/mcm", "defect": "Na on a site of Sr", "symbol": "Na_Sr", "method": "The defects' values and the gaps are calculated by DFT, and not measured. The main ones are the hybrid HSE06's, with r²SCAN's beside them where those were obtained. The program is the DFT code, a plane-wave PAW code, at 420 eV, with one mean-value k-point in each supercell. In every functional the cell is held at r²SCAN's lattice, and the host's sites and the distances between them are r²SCAN's. At each charge r²SCAN relaxed many starts in the small cell (sites, bonds made or broken, spins and random moves), and the best of those in the main cell. HSE06 then relaxed the best few at the charges that might be stable, with further starts where a carrier might settle on one atom. Charged cells have Kumagai and Oba's correction (Phys. Rev. B 89, 195205), by our own code, with the static permittivity. Band edges are the perfect crystal's in the same functional, a hybrid's from a coarse mesh plus r²SCAN's change to a fine one, and they aren't shifted to the measured gap. As a check of the size, r²SCAN's lowest structures were relaxed again in the large cell. There is no spin–orbit coupling, dispersion term or vibrational energy. Each run's spin is collinear and fixed. Open shells with no net spin were tried only on dangling bonds in a covalent crystal, or where some moments had turned over by themselves. Holes on separate anions were mostly tried only with parallel spins, so their net spin is undecided.", "known_error": "Against 60 measured levels of pairs, most of them in Si and none a deep one in an oxide, this method's HSE06 missed by 0.09 eV on average and by at most 0.42, so close levels or spins may be in the wrong order, and 14 of the 60 came out metastable or at or beyond a band's edge. Against 18 measured binding energies HSE06 missed by 0.21 eV on average and by at most 0.74, nearly always binding too strongly. Other functionals' values weren't checked against measurements. Levels in wide-gap oxides and nitrides are probably less sure, since they move with the share of exact exchange. The large cell moved about 95% of r²SCAN's levels and bindings by 0.09 eV or less, though it tends to move a layered host's further. Searching 61 defects again, with three times the random moves, found a lower state in HSE06 for 5 of them, by 0.2 to 0.5 eV, and at 7 of 183 stable charges.", "definitions": "Each charge has the lowest sites, shape and spin that were found for it, so a level may join states on unlike sites. Levels are thermodynamic. Stable charges, structures and unlabelled values are HSE06's. A level at or just beyond an edge is of a localised state, and may lie inside the real gap, above all where HSE06's is too narrow. Another functional's values are for the same charges, from its own valence band, and may lie outside its own gap. They're left out where no such state was obtained in it, or its lowest isn't counted. A state isn't counted if a carrier has over 30% of its weight spread on the far half of the atoms, so shallow, hydrogen-like levels are missing, and such a donor or acceptor shows as charged across the gap. Nor is one in which the host breaks down at an extreme charge, by joining its anions with more holes than the parts bring or by further atoms leaving their sites, though most that have a milder charge's shape do count, as do most pairs with v_O at +2. Such states weren't searched in full. A state's energy is its cell's less the perfect cell's, with its electrons exchanged at the valence band's top and no reservoir for its atoms. Its nearest atoms are in Å from its middle. An atom's moment is the spin in its share of the cell, which can be a neighbour's dangling bond's. A small v is a vacancy.", "notes_with_values_in_HSE06_unless_they_name_another_method": ["Some of these results are doubtful; see the notes after them."], "band_gap_eV": {"HSE06": 3.39, "r2SCAN": 2.31}, "stable_charges_in_HSE06": [-1], "charge_transition_levels": [], "states": [{"method": "HSE06", "charge": -1, "stable_for_fermi_levels_eV": [0.0, 3.39], "net_spin_μB": 0, "structure": "One Na lies on a 12-fold site of Sr, with 12 O at 2.61 to 2.98 Å.", "energy_eV": {"HSE06": 2065.544}, "of_which_Kumagai_Oba_correction_eV": 0.107, "nearest_atoms": ["Na 0.00 0.00 0.00", "O -1.34 -1.19 -1.90", "O 1.45 -1.29 -1.77", "O -0.08 -2.64 0.15", "O 1.35 1.49 -1.78", "O -2.68 0.15 0.14", "O 1.36 -1.20 2.05", "O -1.44 1.60 -1.91", "O 2.89 0.15 0.15", "O -1.43 -1.29 2.19", "O -0.08 2.94 0.14", "O -1.34 1.50 2.19", "O 1.45 1.59 2.06", "Ti 0.00 -2.68 -1.89", "Ti -2.73 0.06 -1.88", "Ti 2.74 0.05 -1.88", "Ti 0.00 -2.67 1.99", "Ti 0.01 2.79 -1.87", "Ti -2.72 0.07 2.00", "Ti 2.74 0.06 2.00", "Ti 0.01 2.79 2.00"]}], "search": {"charges_tried": [-3, -2, -1, 0, 1, 2], "r2SCAN_relaxations_in_the_small_cell": 267, "r2SCAN_relaxations_in_the_main_cell": 18, "HSE06_relaxations": 15}, "host_crystal": {"lattice": "relaxed in r²SCAN", "primitive_cell_Å": ["-5.5180 0.0000 0.0000", "0.0000 -5.5180 0.0000", "2.7590 2.7590 3.9136"], "atoms_Å": ["Sr 0.0000 -2.7590 1.9568", "Sr -2.7590 0.0000 1.9568", "Ti 0.0000 0.0000 0.0000", "Ti -2.7590 -2.7590 0.0000", "O 0.0001 -0.0001 1.9568", "O -2.7591 -2.7589 1.9568", "O -1.4723 1.2867 3.9136", "O -1.2866 -4.0456 0.0000", "O -4.0456 -4.2313 0.0000", "O -1.4724 -1.2866 0.0000"], "static_permittivity_in_r2SCAN_xx_yy_zz": ["taken as 300, since a polar vibration is very soft", "taken as 300, since a polar vibration is very soft", "taken as 300, since a polar vibration is very soft"], "supercells": {"small": {"atoms": 70, "nearest_image_Å": 9.6}, "main": {"atoms": 130, "nearest_image_Å": 12.3, "matrix": [[-2, 1, 0], [-1, -1, 1], [2, 1, 3]], "k_point": [0.23, -0.23, -0.292]}, "large": {"atoms": 270, "nearest_image_Å": 16.6}}}, "notes_on_the_results": {"notes_with_values_in_HSE06_unless_they_name_another_method": ["This host has a very soft polar vibration, so its defects' energies depend more than most on the cell and the lattice.", "In HSE06 the host traps a hole by itself, 0.29 eV from the band's edge, so a further one that a defect holds no more than 0.05 eV deeper isn't counted."]}, "run_times": ["search of many r²SCAN relaxations, four at a time, in the small cell, 6 runs (70 atoms): 331 to 1,154 s each on 16 vCPUs (AMD EPYC).", "r²SCAN relaxation, in the main cell, 19 runs: 41 to 577 s each on 8 vCPUs (AMD EPYC).", "HSE06 band edges, in the primitive cell (10 atoms): 23 s on 32 vCPUs (AMD EPYC).", "r²SCAN band edges, in the primitive cell, 2 runs (10 atoms): 7 to 30 s each on 32 vCPUs (AMD EPYC).", "HSE06 relaxation, in the main cell, 16 runs: 6 to 28 s each on one H100.", "r²SCAN relaxation, in the large cell, 2 runs: 4 to 8 s each on one H100."]}